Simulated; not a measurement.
{"guest": "O", "face": "Al(111)", "about": "O in place of Al, from the face inwards. That bears on whether it gathers at the face of a growing film of Al, or is buried in it.", "method": "Plane-wave PAW DFT in VASP 6.6.1, with its usual datasets at 450 eV. rev-vdW-DF2 made the structures, from the proposals of the learned potential PET-MAD. RPBE, BEEF-vdW and r²SCAN+rVV10 are single points on those, with all lengths scaled to each one's own lattice. The face is an ideal one, in a small cell with no other defect, and energies are electronic unless they say otherwise. The slab is Al42, 11.7 Å thick with its lowest 14 atoms held, in a cell of 0.49 nm² by 25.2 Å. Its k-mesh is 3×3 for structures and 7×7 for energies, which are extrapolated from a Gaussian smearing of 0.2 eV, and have a dipole correction. The slab's runs have no spin, and each state was tested for a magnet from one start in rev-vdW-DF2. Against rev-vdW-DF2's, lengths are +0.6% in RPBE, -0.4% in BEEF-vdW, -1.3% in r²SCAN+rVV10. The guest is counted from H2O less H2, in the gas, and the atom that it replaces from solid Al.", "search": "One Al atom was replaced in each of 3 of its planes. At each site, PET-MAD relaxed 32 starts up to 1.5 Å off the site, and DFT the lowest one or two that stayed within 2.4 Å of it and left the other atoms on theirs. Any structure in which whole planes of the film had slid was set aside, even if lower, since these values are for the unfaulted film. The guest may be lower between the atoms, on top of the face, or where a neighbour has filled the site, none of which is sought here, and nor is any barrier.", "known_errors": ["Our check against measurements, mostly quoted ones, had only lone atoms in pure metals, with no halogen and only two on a lattice site. It added the interstitials' zero-point energies. For the deepest H's energy against the enthalpy of solution in the bulk, in 14 cases (H), rev-vdW-DF2 was off by a mean 0.11 eV (24% of their mean size), and by 21% in the changes between them, which met our mark. The first figure is 42% in RPBE, 52% in BEEF-vdW and 23% in r²SCAN+rVV10. For the face's state against the deepest, beside the enthalpy of segregation, in 15 cases (C, S, Si and H), rev-vdW-DF2 was off by a mean 0.29 eV (23% of their mean size), and by 56% in the changes between them, which missed our mark. The first figure is 25% in RPBE, 25% in BEEF-vdW and 30% in r²SCAN+rVV10. Those on a lattice site were off by 0.70 eV (50%) and 0.75 eV (79%), against measurements that we had marked beforehand as weak.", "In random samples, the differences between a case's states and tops moved by a mean 0.01 eV (1% of their mean size) and at most 0.10 eV, in 174 cases, with two more k-points each way in rev-vdW-DF2. Lone atoms' formation energies then moved by a mean 0.01 eV (1% of their mean size) and at most 0.14 eV, in 171 cases. The Bader charges' grid wasn't tested.", "Our DFT code, a second code with its own datasets, differed on the energies between states and tops by a mean 0.02 eV (1% of their mean size) and at most 0.14 eV, in 122 cases, and in r²SCAN+rVV10 by a mean 0.02 eV (1% of their mean size) and at most 0.15 eV, in 122 cases. It didn't repeat the formation energies.", "On lattice sites, a larger slab moved those differences in rev-vdW-DF2 by a mean 0.11 eV (13% of their mean size) and at most 0.53 eV, in 18 cases, and the formation energies by a mean 0.09 eV (5% of their mean size) and at most 0.59 eV, in 20 cases.", "Between the atoms, a larger slab moved those differences in rev-vdW-DF2 by a mean 0.08 eV (4% of their mean size) and at most 0.37 eV, in 9 cases, and the formation energies by a mean 0.05 eV (4% of their mean size) and at most 0.20 eV, in 9 cases.", "With three times the starts, on the same potential, 1 of 119 states and 1 of 15 tops were new or over 0.05 eV lower."], "sites": [{"site_under_the_outermost_atoms_Å": 0.0, "the_guest_lies": "beside or over the vacancy, rather than in it", "formation_energy_eV": {"rev-vdW-DF2": -1.11, "RPBE": -0.52, "BEEF-vdW": -0.89, "r²SCAN+rVV10": -0.93, "range": "0.59 eV, 68% of their mean size", "signs": "agree"}, "energy_over_that_at_4.7_Å_eV": {"rev-vdW-DF2": -0.34, "RPBE": -0.38, "BEEF-vdW": -0.5, "r²SCAN+rVV10": -0.43, "range": "0.16 eV, 39% of their mean size", "signs": "agree"}, "in_rev-vdW-DF2": {"move_off_the_site_Å": 1.85, "height_over_the_clean_face's_outermost_atoms_Å": -0.27, "nearest_neighbours_Å": {"Al": [1.81, 1.82, 1.92]}, "bader_charge_e": -1.75, "largest_move_of_a_film_atom_Å": 0.28, "it_and_its_neighbours_Å": "O 0.00 0.00 -0.27; Al -0.69 1.66 -0.07; Al 1.70 -0.56 0.04; Al -0.12 -0.19 -2.18"}}, {"site_under_the_outermost_atoms_Å": 2.4, "the_guest_lies": "beside or over the vacancy, rather than in it", "formation_energy_eV": {"rev-vdW-DF2": -0.92, "RPBE": -0.28, "BEEF-vdW": -0.59, "r²SCAN+rVV10": -0.73, "range": "0.64 eV, 102% of their mean size", "signs": "agree"}, "energy_over_that_at_4.7_Å_eV": {"rev-vdW-DF2": -0.16, "RPBE": -0.14, "BEEF-vdW": -0.19, "r²SCAN+rVV10": -0.22, "range": "0.08 eV, 45% of their mean size", "signs": "agree"}, "in_rev-vdW-DF2": {"move_off_the_site_Å": 1.87, "height_over_the_clean_face's_outermost_atoms_Å": -1.64, "nearest_neighbours_Å": {"Al": [1.82, 1.82, 1.84]}, "bader_charge_e": -1.74, "largest_move_of_a_film_atom_Å": 0.22, "it_and_its_neighbours_Å": "O 0.00 0.00 -1.64; Al -1.64 0.15 -2.41; Al 1.18 1.16 -2.40; Al 0.04 -0.13 0.20"}}, {"site_under_the_outermost_atoms_Å": 4.7, "the_guest_lies": "beside or over the vacancy, rather than in it", "formation_energy_eV": {"rev-vdW-DF2": -0.76, "RPBE": -0.14, "BEEF-vdW": -0.4, "r²SCAN+rVV10": -0.51, "range": "0.62 eV, 137% of their mean size", "signs": "agree"}, "in_rev-vdW-DF2": {"move_off_the_site_Å": 1.86, "height_over_the_clean_face's_outermost_atoms_Å": -5.29, "nearest_neighbours_Å": {"Al": [1.82, 1.82, 1.82]}, "bader_charge_e": -1.74, "largest_move_of_a_film_atom_Å": 0.15, "it_and_its_neighbours_Å": "O 0.00 0.00 -5.29; Al -0.67 1.54 -4.60; Al 1.62 -0.44 -4.59; Al -0.09 -0.11 -7.11"}}], "doubts": ["Some of these results are doubtful; see the notes after them."], "notes_on_the_results": {"doubts": ["The state at 0.0 Å isn't the lowest that was found. A structure with the guest over 2.4 Å from the site lies 0.42 eV lower, in rev-vdW-DF2 on the structures' mesh, and such structures weren't sought for themselves.", "The state at 2.4 Å isn't the lowest that was found. A structure with the guest over 2.4 Å from the site lies 0.23 eV lower, in rev-vdW-DF2 on the structures' mesh, and such structures weren't sought for themselves."]}, "run_times": ["rev-vdW-DF2 single points on a crystal at several volumes in VASP (1 atoms): 364 s on 16 vCPUs (AMD EPYC).", "RPBE single points on a crystal at several volumes in VASP (1 atoms): 19 s on 16 vCPUs (AMD EPYC).", "BEEF-vdW single points on a crystal at several volumes in VASP (1 atoms): 347 s on 16 vCPUs (AMD EPYC).", "r²SCAN+rVV10 single points on a crystal at several volumes in VASP (1 atoms): 100 s on 16 vCPUs (AMD EPYC).", "a search with the learned potential PET-MAD, 4 runs (42 atoms): 40 to 61 s each on 16 vCPUs (AMD EPYC, Intel Xeon).", "rev-vdW-DF2 relaxation of a slab in VASP, with the learned potential PET-MAD choosing the steps, 10 runs (42 atoms): 206 to 358 s each on 16 vCPUs (AMD EPYC, Intel Xeon).", "rev-vdW-DF2 single point on a slab in VASP, with Bader's charges by critic2, 6 runs (42 atoms): 242 to 492 s each on 16 vCPUs (AMD EPYC, Intel Xeon).", "RPBE, BEEF-vdW and r²SCAN+rVV10 single points on a slab in VASP, 4 runs (42 atoms): 1,180 to 2,329 s each on 16 vCPUs (AMD EPYC, Intel Xeon).", "rev-vdW-DF2 test for spin in VASP, 4 runs (42 atoms): 384 to 474 s each on 16 vCPUs (AMD EPYC, Intel Xeon).", "rev-vdW-DF2 relaxation of a molecule, and its single points in four functionals, in VASP, 2 runs (2 to 3 atoms): 132 to 209 s each on 16 vCPUs (AMD EPYC)."]}